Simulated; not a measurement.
{"material": "I4/mmm ZrAl₃(001) on P2₁2₁2 Pd₇Se₄(010)", "family": "joints between two conductors", "design": {"substrate": "Pd7Se4", "film": "ZrAl3", "fit": 1}, "method": "One abrupt interface between two stoichiometric slabs in vacuum, at 0 K, with the film strained to the substrate. Indices are on the axes of each space group's standard setting. Each crystal was relaxed beforehand in r²SCAN+rVV10 in VASP. The learned potential PET-MAD ranked its faces and endings, and with D3 chose the arrangement, and but for magnetic metals and some other magnets set the film's thinning and inner displacements and each slab's far face, which DFT holds as they are. r²SCAN+rVV10 in our DFT code (PAW, 480 eV, dipole correction) relaxed up to 6 Å on each side of the interface, and the same atoms of each slab alone, for up to three pairs of endings. The values are those of the pair with the highest work of separation less the cost of its two cuts, which is the potential's less what the bare slabs gain in DFT.", "check_against_measurements": {"summary": "The works were compared with published values for 30 pairs. The 6 pairs of solid elements, whose values rest on estimated surface energies, were 0.27 J/m² off (root mean square), but the 24 of a metal on a carbide, nitride or boride, mostly measured as liquid drops and then raised by 28% (the median by which the solid metals' calculated surface energies exceed their liquids' measured surface tensions), were 1.3 J/m² too high on average, and their differences hardly beat predicting none (1.15 against 1.26 J/m²). The work functions of 41 faces, nearly all of elements, were 0.31 eV off, and 0.11 eV too low on average. Works between other compounds, and the distance, are unchecked. About a fifth of the library was added after this comparison: most of its magnets, ordered alloys and semimetals, every crystal of over 24 atoms, and those with Pr, Nd or a noble gas.", "properties": {"work of separation": {"bar": "missed, with an error in a change of 1.18 J/m², against a bar of 0.45 and 1.44 for predicting no change", "least_change_taken_as_resolved": "1.45 J/m²"}, "contact potential": {"bar": "missed, with an error in a change of 0.41 eV, against a bar of 0.30 and 0.82 for predicting no change", "least_change_taken_as_resolved": "0.45 eV"}}}, "warnings": ["Nothing tests how far the two crystals would react in time, or whether this interface could be grown. Other faces, endings or oxygen contents can give very different values."], "caution": "Some of these results are doubtful; see the notes after them.", "substrate": {"formula": "Pd7Se4", "space_group": "P2_12_12", "lattice_lengths_A": [6.988, 10.298, 5.315], "face": "(010)", "cells_in_the_ending": 1, "outer_planes_before_relaxing": "Pd, Pd at 0.5 Å, PdSe₂ at 1.4 Å, Pd at 2.2 Å", "on_the_relaxed_bare_face": "each element's outermost atom lies at a depth of 0.0 Å for Se and 0.4 Å for Pd", "bare_work_function_eV": 5.18}, "film": {"formula": "ZrAl3", "space_group": "I4/mmm", "lattice_lengths_A": [3.994, 3.994, 17.179], "face": "(001)", "cells_in_the_ending": 1, "outer_planes_before_relaxing": "Al₂, ZrAl at 2.2 Å", "on_the_relaxed_bare_face": "each element's outermost atom lies at a depth of 0.0 Å for Al and 2.2 Å for Zr", "note": "The lattice lengths are the unstrained crystal's, and the bare levels the strained film's.", "bare_work_function_eV": 4.29}, "fit": "7 cells of ZrAl₃(001) on 3 of Pd₇Se₄(010), with [1-20] along [101], in 111.4 Å² and 211 atoms; the film is strained by +3.8% and −3.9% in the plane and +0.1% along its normal", "values": {"work_of_separation_J_per_m2": 3.21, "shortest_distance_across_A": 2.39, "contact_potential_eV": -0.89}, "standard_errors": {}, "definitions": {"work_of_separation_J_per_m2": "The energy to part the interface into two relaxed slabs, with the film still strained.", "shortest_distance_across_A": "The shortest distance between an atom of the substrate and one of the film.", "contact_potential_eV": "The film's work function less the substrate's, on the bare faces that join."}, "search": ["the learned potential PET-MAD, with D3's dispersion, relaxed 32 placings of 4 pairs of endings, and has a work of separation of 3.35 J/m² for this one", "Pd₇Se₄ ends, before relaxing and in one cell of its face, in Pd, Pd at 0.5 Å, PdSe₂ at 1.4 Å, Pd at 2.2 Å", "ZrAl₃ ends, before relaxing and in one cell of its face, in Al₂, ZrAl at 2.2 Å"], "other_endings": ["in the same DFT with ZrAl₃ ending in ZrAl, Al₂ at 2.2 Å, which ranks 0.40 J/m² behind: contact potential −0.95 eV and work of separation 2.80 J/m², with a bare work function of 4.23 eV for ZrAl₃ and Al–Pd nearest across (its joined cell's furthest atom, of Pd, moved 1.82 Å; less sure, for a rearranged joined cell, a rearranged bare slab and the start of a reaction or of mixing)", "in the same DFT with Pd₇Se₄ ending in PdSe, PdSe at 0.6 Å, Pd at 1.5 Å, Pd at 2.0 Å, which ranks 0.66 J/m² behind: contact potential −0.93 eV and work of separation 2.57 J/m², with a bare work function of 5.22 eV for Pd₇Se₄ and Al–Pd nearest across (its joined cell's furthest atom, of Pd, moved 1.03 Å)"], "bonding": "shortest distance across 2.39 Å (Al–Pd, the film's atom first); contacts within 1.17 times their covalent radii and 0.7 Å of both atoms' shortest: Al–Pd 29.6 per nm² at 2.39–2.80 Å, Al–Se 2.7 per nm² at 2.55–2.74 Å", "structure": {"cell_A": [[5.315, 6.988, 0.0], [-10.63, 6.988, 0.0], [0.0, 0.0, 44.8]], "symbols": "Se Pd Pd Se Pd Pd Pd Se Se Pd Pd Se Pd Pd Se Pd Pd Pd Se Se Pd Pd Se Pd Pd Se Pd Pd Pd Se Se Pd Pd Se Pd Pd Se Pd Pd Pd Se Se Pd Pd Se Pd Pd Se Pd Pd Pd Se Se Pd Pd Se Pd Pd Se Pd Pd Pd Se Se Pd Pd Se Pd Pd Se Pd Pd Pd Se Se Pd Pd Se Pd Pd Se Pd Pd Pd Se Se Pd Pd Se Pd Pd Se Pd Pd Pd Se Se Pd Pd Al Zr Al Al Zr Al Al Al Al Zr Al Al Zr Al Al Al Al Zr Al Al Zr Al Al Al Al Zr Al Al Zr Al Al Al Al Zr Al Al Zr Al Al Al Al Zr Al Al Zr Al Al Al Al Zr Al Al Zr Al Al Al Al Zr Al Al Zr Al Al Al Al Zr Al Al Zr Al Al Al Al Zr Al Al Zr Al Al Al Al Zr Al Al Zr Al Al Al Al Zr Al Al Zr Al Al Al Al Zr Al Al Zr Al Al Al Al Zr Al Al Zr Al Al Al", "substrate_atoms": 99, "positions_from_the_learned_potential_A": [[-4.24, 9.26, 7.06], [-2.64, 11.07, 7.41], [-2.66, 7.6, 7.8], [-6.29, 5.83, 7.67], [-0.75, 9.52, 8.62], [-4.58, 11.8, 9.12], [-0.95, 6.97, 9.99], [-3.59, 6.95, 9.98], [-2.62, 10.47, 9.93], [-4.49, 9.14, 10.84], [-6.18, 4.38, 11.33], [-0.98, 8.21, 12.23], [-7.94, 6.38, 12.29], [-2.69, 9.88, 12.78], [-4.34, 11.7, 12.84], [-4.45, 7.87, 13.75], [-6.11, 5.67, 14.26], [-4.38, 10.48, 15.11], [-1.75, 10.48, 15.11], [-2.66, 6.99, 15.11], [-0.79, 8.31, 15.96], [-4.51, 13.04, 16.41], [-4.48, 9.29, 17.53], [-2.71, 11.03, 17.4], [-2.71, 7.6, 17.91], [-6.31, 5.71, 17.84], [-0.98, 9.57, 19.01], [-9.95, 6.83, 19.62], [-0.99, 6.95, 20.17], [-3.55, 6.9, 20.25], [-3.19, 11.6, 19.82], [-3.49, 9.43, 21.08], [-1.18, 11.12, 21.42], [1.07, 2.27, 7.06], [2.68, 4.08, 7.41], [-7.97, 7.6, 7.8], [4.34, 5.83, 7.67], [-6.07, 9.52, 8.62], [0.73, 4.81, 9.12], [-6.27, 6.97, 9.99], [-8.91, 6.95, 9.98], [-7.94, 10.47, 9.93], [0.82, 2.16, 10.84], [-6.18, 11.37, 11.33], [-6.29, 8.21, 12.23], [2.69, 6.38, 12.29], [-8.01, 9.88, 12.78], [0.98, 4.72, 12.84], [-9.77, 7.87, 13.75], [-6.11, 12.66, 14.26], [0.94, 3.49, 15.11], [-7.07, 10.48, 15.11], [-7.98, 6.99, 15.11], [-6.11, 8.31, 15.96], [0.87, 6.02, 16.45], [0.99, 2.34, 17.4], [2.8, 4.03, 17.42], [-7.97, 7.54, 17.71], [4.37, 5.84, 18.03], [-6.05, 9.94, 19.45], [0.93, 4.7, 19.27], [-5.79, 7.83, 21.53], [-7.78, 8.04, 20.06], [2.87, 4.13, 20.83], [0.94, 2.12, 21.44], [-5.18, 11.92, 21.56], [1.07, 9.26, 7.06], [-2.64, 4.08, 7.41], [2.66, 7.6, 7.8], [-0.97, 5.83, 7.67], [-0.75, 2.54, 8.62], [-4.58, 4.81, 9.12], [4.36, 6.97, 9.99], [1.72, 6.95, 9.98], [-2.62, 3.48, 9.93], [0.82, 9.14, 10.84], [-0.86, 4.38, 11.33], [-0.98, 1.22, 12.23], [-2.62, 6.38, 12.29], [-2.69, 2.89, 12.78], [-4.34, 4.72, 12.84], [0.86, 7.87, 13.75], [-0.79, 5.67, 14.26], [-4.38, 3.49, 15.11], [-1.75, 3.49, 15.11], [2.65, 6.99, 15.11], [-0.79, 1.32, 15.96], [-4.44, 6.03, 16.41], [0.86, 9.28, 17.41], [-2.67, 3.96, 17.5], [2.66, 7.63, 17.8], [-1.0, 5.68, 17.94], [-0.8, 2.4, 19.06], [-4.68, 4.81, 19.39], [3.78, 7.63, 21.21], [1.59, 6.99, 19.88], [-2.81, 3.4, 20.16], [0.57, 8.89, 21.2], [-0.78, 4.46, 21.33], [1.74, 6.04, 37.74], [-0.54, 4.54, 37.56], [-0.16, 6.54, 35.62], [1.36, 4.05, 35.61], [-0.54, 4.55, 33.59], [1.74, 6.04, 33.43], [-0.16, 6.55, 31.34], [1.36, 4.05, 31.33], [4.02, 7.54, 29.19], [1.74, 6.05, 29.08], [1.37, 4.04, 27.05], [-0.16, 6.54, 27.07], [1.71, 6.04, 25.0], [-0.56, 4.55, 25.04], [1.19, 4.17, 22.86], [-0.2, 6.58, 22.67], [-2.06, 7.04, 37.74], [-4.34, 5.54, 37.56], [-3.95, 7.54, 35.62], [-2.44, 5.05, 35.61], [-4.33, 5.55, 33.59], [-2.05, 7.04, 33.43], [-3.95, 7.54, 31.34], [-2.43, 5.05, 31.33], [0.22, 8.54, 29.19], [-2.05, 7.05, 29.08], [-2.44, 5.06, 27.09], [-3.96, 7.56, 27.05], [-2.02, 7.08, 25.02], [-4.31, 5.56, 25.03], [-2.42, 5.06, 22.99], [-3.72, 7.47, 22.82], [-5.85, 8.04, 37.74], [-8.13, 6.54, 37.56], [-7.75, 8.54, 35.62], [-6.23, 6.05, 35.61], [-8.13, 6.54, 33.59], [-5.85, 8.04, 33.43], [-7.75, 8.54, 31.34], [-6.23, 6.05, 31.33], [-3.57, 9.54, 29.19], [-5.85, 8.04, 29.08], [-6.25, 6.06, 27.06], [-7.75, 8.54, 27.03], [-5.85, 8.03, 24.97], [-8.15, 6.53, 24.93], [-6.14, 5.95, 22.95], [-7.77, 8.49, 22.87], [0.98, 2.05, 37.74], [4.02, 7.54, 37.56], [-0.92, 2.55, 35.62], [-10.03, 7.04, 35.61], [4.02, 7.54, 33.59], [0.98, 2.05, 33.43], [-0.92, 2.55, 31.34], [-10.03, 7.05, 31.33], [-7.37, 10.54, 29.19], [0.98, 2.05, 29.08], [-10.03, 7.03, 27.03], [-0.9, 2.54, 27.07], [0.98, 2.04, 24.98], [4.01, 7.54, 25.01], [-10.17, 7.08, 22.73], [-1.07, 2.55, 22.88], [-2.82, 3.05, 37.74], [0.22, 8.54, 37.56], [-4.71, 3.55, 35.62], [2.12, 8.04, 35.61], [0.22, 8.54, 33.59], [-2.81, 3.05, 33.43], [-4.71, 3.55, 31.34], [2.12, 8.05, 31.33], [-0.54, 4.55, 29.19], [-2.81, 3.05, 29.08], [2.12, 8.03, 27.08], [-4.72, 3.56, 27.09], [-2.81, 3.05, 25.11], [0.22, 8.57, 24.99], [2.07, 8.09, 22.97], [-4.58, 3.6, 22.94], [-1.3, 11.04, 37.74], [-3.58, 9.54, 37.56], [-3.19, 11.54, 35.62], [-1.68, 9.04, 35.61], [-3.57, 9.54, 33.59], [-1.3, 11.04, 33.43], [-3.19, 11.54, 31.34], [-1.67, 9.04, 31.33], [-4.33, 5.55, 29.19], [-1.3, 11.04, 29.08], [-1.69, 9.05, 27.07], [-3.22, 11.54, 27.03], [-1.29, 11.04, 25.04], [-3.56, 9.54, 24.97], [-1.53, 8.98, 22.7], [-3.14, 11.44, 22.84], [-5.09, 12.03, 37.74], [-7.37, 10.53, 37.56], [3.64, 5.55, 35.62], [-5.47, 10.04, 35.61], [-7.37, 10.54, 33.59], [-5.09, 12.03, 33.43], [3.64, 5.55, 31.34], [-5.47, 10.04, 31.33], [-8.13, 6.55, 29.19], [-5.09, 12.04, 29.08], [-5.48, 10.05, 27.02], [3.65, 5.54, 27.04], [-5.13, 12.03, 24.91], [-7.39, 10.54, 24.91], [-5.36, 9.88, 22.84], [3.41, 5.72, 22.77]], "relaxed_positions_A": [[-4.24, 9.26, 7.06], [-2.64, 11.07, 7.41], [-2.66, 7.6, 7.8], [-6.29, 5.83, 7.67], [-0.75, 9.52, 8.62], [-4.58, 11.8, 9.12], [-0.95, 6.97, 9.99], [-3.59, 6.95, 9.98], [-2.62, 10.47, 9.93], [-4.49, 9.14, 10.84], [-6.18, 4.38, 11.33], [-0.98, 8.21, 12.23], [-7.94, 6.38, 12.29], [-2.69, 9.88, 12.78], [-4.34, 11.7, 12.84], [-4.45, 7.87, 13.75], [-6.11, 5.67, 14.26], [-4.38, 10.48, 15.11], [-1.75, 10.48, 15.11], [-2.66, 6.99, 15.11], [-0.79, 8.31, 15.96], [-4.5, 13.04, 16.43], [-4.47, 9.32, 17.5], [-2.71, 11.08, 17.39], [-2.68, 7.62, 17.88], [-6.31, 5.76, 17.84], [-1.01, 9.61, 19.01], [-9.92, 6.83, 19.62], [-0.99, 6.95, 20.14], [-3.53, 6.93, 20.19], [-3.24, 11.57, 19.8], [-3.49, 9.43, 21.15], [-1.2, 11.14, 21.45], [1.07, 2.27, 7.06], [2.68, 4.08, 7.41], [-7.97, 7.6, 7.8], [4.34, 5.83, 7.67], [-6.07, 9.52, 8.62], [0.73, 4.81, 9.12], [-6.27, 6.97, 9.99], [-8.91, 6.95, 9.98], [-7.94, 10.47, 9.93], [0.82, 2.16, 10.84], [-6.18, 11.37, 11.33], [-6.29, 8.21, 12.23], [2.69, 6.38, 12.29], [-8.01, 9.88, 12.78], [0.98, 4.72, 12.84], [-9.77, 7.87, 13.75], [-6.11, 12.66, 14.26], [0.94, 3.49, 15.11], [-7.07, 10.48, 15.11], [-7.98, 6.99, 15.11], [-6.11, 8.31, 15.96], [0.88, 6.04, 16.45], [0.96, 2.35, 17.41], [2.76, 4.03, 17.45], [-7.98, 7.58, 17.72], [4.37, 5.81, 18.04], [-6.04, 10.03, 19.42], [0.89, 4.74, 19.28], [-5.82, 7.88, 21.57], [-7.77, 8.1, 20.06], [2.84, 4.19, 20.88], [0.94, 2.13, 21.5], [-5.21, 11.94, 21.59], [1.07, 9.26, 7.06], [-2.64, 4.08, 7.41], [2.66, 7.6, 7.8], [-0.97, 5.83, 7.67], [-0.75, 2.54, 8.62], [-4.58, 4.81, 9.12], [4.36, 6.97, 9.99], [1.72, 6.95, 9.98], [-2.62, 3.48, 9.93], [0.82, 9.14, 10.84], [-0.86, 4.38, 11.33], [-0.98, 1.22, 12.23], [-2.62, 6.38, 12.29], [-2.69, 2.89, 12.78], [-4.34, 4.72, 12.84], [0.86, 7.87, 13.75], [-0.79, 5.67, 14.26], [-4.38, 3.49, 15.11], [-1.75, 3.49, 15.11], [2.65, 6.99, 15.11], [-0.79, 1.32, 15.96], [-4.44, 6.05, 16.42], [0.85, 9.29, 17.4], [-2.69, 3.96, 17.51], [2.68, 7.64, 17.81], [-1.01, 5.68, 17.91], [-0.82, 2.46, 19.08], [-4.7, 4.82, 19.38], [3.77, 7.66, 21.24], [1.56, 7.02, 19.87], [-2.86, 3.42, 20.22], [0.54, 8.88, 21.24], [-0.79, 4.48, 21.36], [1.73, 6.06, 37.81], [-0.55, 4.55, 37.64], [-0.17, 6.56, 35.69], [1.35, 4.06, 35.68], [-0.55, 4.56, 33.67], [1.73, 6.06, 33.51], [-0.17, 6.56, 31.42], [1.35, 4.06, 31.41], [4.01, 7.55, 29.27], [1.73, 6.06, 29.16], [1.36, 4.05, 27.11], [-0.17, 6.55, 27.13], [1.7, 6.06, 25.06], [-0.57, 4.57, 25.05], [1.17, 4.2, 22.9], [-0.22, 6.6, 22.7], [-2.07, 7.05, 37.81], [-4.35, 5.55, 37.64], [-3.97, 7.55, 35.69], [-2.45, 5.06, 35.68], [-4.34, 5.56, 33.67], [-2.07, 7.05, 33.51], [-3.97, 7.55, 31.42], [-2.45, 5.06, 31.41], [0.21, 8.55, 29.27], [-2.07, 7.06, 29.16], [-2.44, 5.07, 27.15], [-3.97, 7.56, 27.12], [-2.04, 7.07, 25.09], [-4.32, 5.57, 25.04], [-2.44, 5.08, 23.01], [-3.75, 7.49, 22.86], [-5.87, 8.05, 37.81], [-8.14, 6.55, 37.64], [-7.76, 8.55, 35.69], [-6.24, 6.06, 35.68], [-8.14, 6.55, 33.67], [-5.86, 8.05, 33.51], [-7.76, 8.55, 31.42], [-6.24, 6.06, 31.41], [-3.59, 9.55, 29.27], [-5.86, 8.06, 29.16], [-6.25, 6.07, 27.12], [-7.76, 8.55, 27.09], [-5.84, 8.03, 25.02], [-8.15, 6.54, 24.92], [-6.13, 5.97, 22.98], [-7.78, 8.5, 22.92], [0.97, 2.06, 37.81], [4.0, 7.55, 37.64], [-0.93, 2.56, 35.69], [-10.04, 7.05, 35.68], [4.01, 7.55, 33.67], [0.97, 2.06, 33.51], [-0.93, 2.56, 31.42], [-10.04, 7.06, 31.41], [-7.38, 10.55, 29.27], [0.97, 2.07, 29.16], [-10.03, 7.04, 27.09], [-0.91, 2.55, 27.13], [0.96, 2.06, 25.02], [4.0, 7.56, 25.01], [-10.17, 7.08, 22.77], [-1.07, 2.57, 22.92], [-2.83, 3.06, 37.81], [0.21, 8.55, 37.64], [-4.73, 3.56, 35.69], [2.11, 8.05, 35.68], [0.21, 8.55, 33.67], [-2.83, 3.06, 33.51], [-4.73, 3.56, 31.42], [2.11, 8.06, 31.41], [-0.55, 4.56, 29.27], [-2.83, 3.06, 29.16], [2.11, 8.05, 27.14], [-4.73, 3.57, 27.14], [-2.83, 3.06, 25.14], [0.2, 8.57, 24.99], [2.06, 8.09, 23.01], [-4.6, 3.6, 22.97], [-1.31, 11.05, 37.81], [-3.59, 9.55, 37.64], [-3.21, 11.55, 35.69], [-1.69, 9.05, 35.68], [-3.58, 9.55, 33.67], [-1.31, 11.05, 33.51], [-3.21, 11.55, 31.42], [-1.69, 9.06, 31.41], [-4.34, 5.56, 29.27], [-1.31, 11.05, 29.16], [-1.69, 9.07, 27.12], [-3.22, 11.55, 27.09], [-1.29, 11.05, 25.08], [-3.55, 9.54, 24.97], [-1.57, 9.0, 22.76], [-3.16, 11.48, 22.87], [-5.11, 12.04, 37.81], [-7.38, 10.54, 37.64], [3.63, 5.56, 35.69], [-5.48, 10.05, 35.68], [-7.38, 10.55, 33.67], [-5.1, 12.05, 33.51], [3.63, 5.56, 31.42], [-5.48, 10.05, 31.41], [-8.14, 6.56, 29.27], [-5.1, 12.05, 29.16], [-5.49, 10.05, 27.08], [3.64, 5.55, 27.09], [-5.12, 12.04, 24.96], [-7.39, 10.55, 24.92], [-5.35, 9.9, 22.9], [3.42, 5.74, 22.83]], "largest_force_eV_per_A": 0.02}, "notes_on_the_results": {"warnings": ["The joined cell has rearranged, moving an atom of Pd in Pd₇Se₄ by 2.0 Å, and another search could end elsewhere.", "The crystals have begun to react or mix, and the values include that. These atoms have lost at least half of their shortest bonds to their own crystal, and are bonded to the other: 1 Pd of Pd₇Se₄ (from Pd to Al).", "Alone, the slab of Pd₇Se₄ has rearranged, moving an atom of Pd by 2.5 Å. Its bare levels are that slab's, and the work is measured against it."]}, "run_times": ["structure search with the learned potential PET-MAD and D3 (211 atoms): 534 s on 16 vCPUs (AMD EPYC).", "r²SCAN+rVV10 relaxation of a slab in our DFT code, 7 runs (99 to 211 atoms): 62 to 869 s each on 16 vCPUs (AMD EPYC, Intel Xeon).", "r²SCAN+rVV10 single point of a slab in our DFT code, 3 runs (211 atoms): 320 to 461 s each on 60 vCPUs (AMD EPYC, Intel Xeon).", "r²SCAN+rVV10 single point of a slab in our DFT code, 4 runs (99 to 112 atoms): 97 to 468 s each on 16 vCPUs (AMD EPYC, Intel Xeon)."]}